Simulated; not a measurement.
{"formula": "PbEr2S4", "space_group": "Pnma", "property": "refractive index and optical absorption", "method": {"name": "r²SCAN by independent particles, moved to HSE06's gap, without excitons, local fields, phonons or spin–orbit coupling", "program": "our DFT code"}, "notes": ["If p, d or f levels of Pb form a band edge, spin–orbit coupling mixes them, which can brighten a weak or forbidden transition, though not one that parity forbids, and can shrink the spread between polarisations. The 4f electrons of Er are held in the core, so every transition from or to them is missing, and the real crystal can absorb light below these onsets.", "The onsets share the error of HSE06's gap. In our tests on 56 compounds of Tl, Pb or Bi, HSE06 without spin–orbit coupling missed the measured gap by 0.5 eV on average, and was usually too wide.", "The remaining notes are on the crystal's structure and ground state.", "Er is calculated as trivalent, with its 4f electrons held in the core, so their moment and levels are left out. Its PAW file is pslibrary's, regenerated with an added f projector that was set by agreement with VASP.", "The gap in r²SCAN is usually too narrow, but the 4f levels that are left out, above all Pr's and Tb's, can really lie inside a wide gap, and make the real one narrower still.", "With spin–orbit coupling a gap in r²SCAN is usually too narrow, so it needn't be nearer the real one than the gap without.", "The ground state's values with spin–orbit coupling are our DFT code's without it, plus the changes that VASP finds in r²SCAN, since our DFT code can't add it with our PAW files that hold 4f electrons in the core."], "caution": "Some of these results are doubtful; see the notes after them.", "structure": {"cell": {"a": 11.982, "b": 3.939, "c": 14.298}, "sites": [["Pb", "4c", 0.2251, 0.25, 0.163], ["Er", "4c", 0.0607, 0.25, 0.3907], ["Er", "4c", 0.0835, 0.25, 0.8994], ["S", "4c", 0.0878, 0.25, 0.5766], ["S", "4c", 0.2942, 0.25, 0.8306], ["S", "4c", 0.3734, 0.25, 0.527], ["S", "4c", 0.4827, 0.25, 0.2876]], "relaxed_in": "r²SCAN", "starting_structure": "a calculated one from the Materials Project"}, "values": {"refractive_index_at_long_wavelengths": 2.62, "electronic_permittivity": 6.87, "refractive_index_at_589_nm": 2.8, "refractive_index_at_589_nm_by_polarisation": {"along a": 2.79, "along b": 2.82, "along c": 2.8}, "birefringence_at_long_wavelengths": 0.024, "birefringence_at_589_nm": 0.022, "abbe_number": 12, "onset_of_direct_absorption_at_1_per_μm_eV": 3.47, "onset_above_band_gap_eV": 0.36, "onset_of_direct_absorption_at_10_per_μm_eV": 3.77, "direct_absorption_at_589_nm_per_μm": 0, "efficiency_of_an_ideal_solar_cell_0.5_μm_thick_by_direct_absorption_percent": 1.3}, "ground_state": {"method": "r²SCAN", "program": "our DFT code", "energy_above_hull_meV_per_atom": 0, "magnetic_order_without_4f_moments": "none"}, "notes_on_the_results": {"notes": ["Every transition is moved up by 0.47 eV, which makes the least direct gap 3.20 eV, as in HSE06. The band gap in HSE06 is 3.12 eV, and without phonons nothing is absorbed between the two.", "The transition across r²SCAN's least direct gap, at Γ, is forbidden or nearly so: its Kane energy 2|p|²/m is under 0.01 eV. The first transition at that point whose mean Kane energy is 1 eV or more lies 0.22 eV higher.", "Some polarisation reaches 1 per μm at 3.42 eV, and at 3.66 eV all of them do, a spread of 0.24 eV. By axis, it is first reached at 3.42 eV along a, 3.66 eV along b and 3.49 eV along c.", "Up to 10 eV, the mean ε₂, smoothed, has a peak of 16 at 5.0 eV.", "Sunlight (AM1.5G) offers 1.3 mA/cm² above the band gap of 3.12 eV, of which a film 500 nm thick on a mirror, with no reflection at its front, absorbs 0.5 by direct transitions. With only the radiative loss of a perfect absorber with that gap, a film's efficiency would be 1.3%.", "Spin–orbit coupling, which is left out, narrows the least direct gap by an estimated 0.21 eV, and may move the onsets by as much. A solar cell's efficiency could be far from this one.", "The remaining notes are on the crystal's structure and ground state.", "The ground state's band edges weren't searched for again with spin–orbit coupling, so its gap with that may be too wide."], "on_the_method": {"known_error": "We have no test with 4f electrons held in the core, and in our tests on 54 other crystals with direct gaps over 1.2 eV, it missed the refractive index measured below the gap by 3% on average."}}, "run_times": {"this_property": ["Our DFT code, HSE06 single point with band energies (28 atoms, 12 k-points, bands at 5 k-points): 5.0 min on 32 vCPUs (AMD EPYC).", "Our DFT code, r²SCAN single point with independent-particle optics (28 atoms, 24 k-points, 164 empty bands): 8.9 min on 16 vCPUs (AMD EPYC).", "Our DFT code, r²SCAN single point with independent-particle optics (28 atoms, 24 k-points, 1 k-point for the optics, 95 empty bands): 73 s on 4 vCPUs (AMD EPYC).", "Together these used 5.1 vCPU-hours."]}}